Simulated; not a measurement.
{"formula": "Fe4Rh", "space_group": "C2/m", "property": "electric field gradients and quadrupole couplings", "method": {"name": "r²SCAN", "program": "dft", "known_error": "In our tests on 74 crystals, none a known magnet or with a U, 83 quadrupole couplings lay typically 10% from the measured ones, but small ones can be far off, and in four salts with nearly degenerate d orbitals Fe's Mössbauer splittings were mostly 1.6 to 3 times too large."}, "notes": ["The gradients are for atoms at rest. Vzz is the tensor's principal value of largest size. A site's number counts its element's sites in the structure's order.", "The gradients are those of the magnetic state, whose order, uneven filling of the orbitals or slight distortion can give a site a gradient or an asymmetry that the structure's symmetry forbids. Where it makes a site's atoms differ, the largest is given.", "The remaining notes are on the crystal's structure and ground state.", "Another structure of this formula, one from Alexandria in space group I4/m, lies 47 meV per atom below the crystal.", "r²SCAN puts the magnetic metals Cr, Fe and Co too low in energy beside many of their compounds, so one that has been made can seem unstable, most of all where that element is among its competing phases.", "r²SCAN can give a metal moments that are too large, or that the real one lacks, and can choose the wrong order."], "caution": "Some of these results are doubtful; see the notes after them.", "values": {"sites": {"Fe1": {"Vzz_1e21_V_per_m2": 1.38, "asymmetry": 0.6, "Vzz_axis": "along c (towards a neighbouring Fe)"}, "Fe2": {"Vzz_1e21_V_per_m2": -1.71, "asymmetry": 0.23, "Vzz_axis": "at 19° to its shortest bond (to Fe)"}, "Rh": {"Vzz_1e21_V_per_m2": -2.25, "asymmetry": 0.38}}}, "structure": {"cell": {"a": 11.891, "b": 4.08, "c": 2.594, "beta": 97.97}, "sites": [["Fe", "4i", 0.2031, 0, 0.8032], ["Fe", "4i", 0.3978, 0, 0.5905], ["Rh", "2a", 0, 0, 0]], "relaxed_in": "r²SCAN", "starting_structure": "a calculated one from the Alexandria database"}, "ground_state": {"method": "r²SCAN", "program": "dft", "energy_above_hull_meV_per_atom": 54, "magnetic_order": "ferromagnetic"}, "notes_on_the_results": {"notes": ["By Löwdin's projections, Fe1's d orbitals hold 6.73 electrons, and dxy + dx²−y² − (dxz + dyz)/2 − dz² is +0.04, with z along the axis of Vzz; Fe2's d orbitals hold 6.68 electrons, and dxy + dx²−y² − (dxz + dyz)/2 − dz² is −0.09, with z along the axis of Vzz. These counts move charge from anions to cations, so they compare only between sites with like neighbours, and to about 0.03 electron. A positive imbalance makes Vzz more positive, but uneven p orbitals, which aren't counted, often outweigh it.", "At Rh, a coarser mesh of k-points may change the gradient by up to a quarter, or by 0.04 × 10²¹ V/m² where it is small.", "The remaining notes are on the crystal's structure and ground state.", "The ground state leaves out spin–orbit coupling, which is strong on Rh, and can change or remove the moments, and with them the order and any gap."]}, "run_times": {"this_property": ["r²SCAN single point with electric field gradients, 2 runs (5 atoms, spin-polarised): 75 s (3,040 k-points) and 3.0 min (6,762 k-points) on 16 vCPUs (Intel Xeon).", "r²SCAN single point (5 atoms, 1,536 k-points, spin-polarised): 50 s on 16 vCPUs (Intel Xeon).", "Together these used 82 vCPU-minutes."]}}